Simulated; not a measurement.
{"formula": "MnB2", "space_group": "P6/mmm", "property": "the elastic constants, and the bulk, shear and Young's moduli, in a hybrid", "method": {"name": "small strains in a hybrid, starting from the crystal as relaxed in B3LYP", "program": "dft", "run_in": "B3LYP", "by_quantity": ["bulk modulus: B3LYP, Hill's mean"], "in_general": "The crystal is strained slightly along each independent direction, in the hybrid that relaxed it and its own magnetic order. Each cell's atoms are relaxed on a coarse k-mesh, and r²SCAN's change of stress on a fine one corrects for that, except in a magnetic or correlated insulator, or where a strain nearly closes r²SCAN's gap. The moduli are Hill's means at 0 K. The DFT code relaxes the crystal and each strained cell's atoms, and gives the stresses. Our own scripts combine them and fit the constants.", "caveats": ["Those differ slightly, which adds to the error of any difference between the runs, and can by itself fail a check."]}, "caution": "Some of these results are doubtful; see the notes after them.", "structure": {"cell": {"a": 3.027, "c": 3.185}, "sites": [["Mn", "1a", 0, 0, 0], ["B", "2d", "1/3", "2/3", 0.5]], "relaxed_in": "B3LYP", "starting_structure": "a measured one from the Crystallography Open Database"}, "values": {"bulk_modulus_in_GPa": 164, "shear_modulus_in_GPa": 142, "Young's_modulus_in_GPa": 330}, "notes_on_the_results": {"notes": ["The DFT code strained the relaxed crystal in B3LYP. Its largest moment is 3.44 μB. Its stresses are corrected for a coarse k-mesh by runs of r²SCAN. r²SCAN has next to no gap there, so that correction is rough. With unscreened exchange a metal's shear constants may be further off. HSE06 is poor for d metals. In a magnetic alloy or element, B3LYP has several states of the d orbitals, and one of lower symmetry may lie below this one. In our tests in HSE06 one did in four of eight such metals, by 0.04 to 0.21 eV per atom.", "Elastic constants in GPa (atoms relaxed under strains of about 2%, x along a and y in the plane of a and b): C₁₁ = 497, C₁₂ = 105, C₁₃ = 19.6, C₃₃ = 279, C₄₄ = 93.2.", "A polycrystal, by Hill's mean: bulk modulus 164 GPa, shear modulus 142 GPa, Young's modulus 330 GPa, Poisson's ratio 0.16.", "With 405 k-points on the coarse mesh in place of 256, the bulk and shear moduli are 161 and 138 GPa, and single strains' stiffnesses move by up to 8%.", "Held at the hybrid's lattice and not its own, and with its atoms relaxed, r²SCAN gives a bulk modulus of 147 GPa and a shear modulus of 132 GPa."], "on_the_method": {"caveats": ["The DFT code strained the relaxed crystal in B3LYP. Its largest moment is 3.44 μB. Its stresses are corrected for a coarse k-mesh by runs of r²SCAN.", "With 405 k-points on the coarse mesh in place of 256, the bulk and shear moduli are 161 and 138 GPa, and single strains' stiffnesses move by up to 8%.", "r²SCAN has next to no gap there, so that correction is rough. With unscreened exchange a metal's shear constants may be further off. HSE06 is poor for d metals. In a magnetic alloy or element, B3LYP has several states of the d orbitals, and one of lower symmetry may lie below this one. In our tests in HSE06 one did in four of eight such metals, by 0.04 to 0.21 eV per atom."]}}, "run_times": {"this_calculation": ["r²SCAN relaxation in a fixed cell for the elastic constants, 5 runs (6 atoms, 5,324 k-points, spin-polarised): from 6 s (1 step) to 92 s (3 steps) on 16 vCPUs, summing to 2.8 min.", "B3LYP relaxation in a fixed cell for the elastic constants, 5 runs (6 atoms, 256 k-points, spin-polarised): from 19 s (1 step) to 2.6 min (4 steps) on 16 vCPUs, summing to 5.6 min.", "r²SCAN single point for the elastic constants, 9 runs (6 atoms, spin-polarised): from 3 s to 7 s (both of those: 405 k-points) on 4 vCPUs (AMD EPYC), summing to 47 s.", "r²SCAN single point for the elastic constants, 5 runs (6 atoms, 5,324 k-points, spin-polarised): 5 to 17 s each on 16 vCPUs (AMD EPYC), summing to 48 s.", "B3LYP single point for the elastic constants (6 atoms, 405 k-points, spin-polarised): 50 s on 16 vCPUs (Intel Xeon).", "B3LYP single point for the elastic constants, 3 runs (6 atoms, 405 k-points, spin-polarised): 7 to 23 s each on 16 vCPUs, summing to 42 s.", "Together these used 2.9 vCPU-hours."]}}